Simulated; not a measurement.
{"formula": "YTaCo2Sb2", "space_group": "Pmn2_1", "property": "relaxed structure and formation energy", "method": {"name": "r²SCAN", "program": "dft", "known_error": "On compounds other than oxides and halides in our tests, it missed measured formation enthalpies by 0.06 eV per atom and volumes by 1.6% on average. Its competing phases and elements may have used any of our builds. Put on one zero, their energies agreed within 0.13 meV per atom in nine of ten, but about one magnetic run in fifty ended in another state."}, "notes": ["A learned potential took the relaxation's first steps, and DFT finished it. No distortion of lower symmetry was looked for, except any that an order of spins or orbitals brings, so the crystal may be unstable against one.", "The values with spin–orbit coupling rest on a further run, with no atom moved. All the others leave it out.", "The hull is built from a list of measured and predicted phases of these elements, in the same method. Most of those were relaxed by a learned potential and then loosely by DFT, which in a few left the potential's cell as it was.", "In our tests the cohesive energies of 22 transition metals missed by 0.4 eV per atom on average, and a compound carries its elements' errors in proportion.", "A label such as Co1 counts that element's sites, in the structure's order.", "Our list of phases has no other structure of this formula, so none was compared.", "r²SCAN puts the magnetic metals Cr, Fe and Co too low in energy beside many of their compounds, so one that has been made can seem unstable, most of all where that element is among its competing phases. In our tests, the formation energies of CoSb, Co₂P, Zr₂Co, HfCo₂, FeGe, FeSi and Cr₃Si lay about 0.1 to 0.2 eV per atom above measured ones, but those of Pt's alloys with Cr or Fe (CrPt₃, FePt, FePt₃ and Fe₃Pt) lay about as far below."], "caution": "Some of these results are doubtful; see the notes after them.", "structure": {"cell": {"a": 4.288, "b": 8.696, "c": 6.112}, "sites": [["Y", "2a", 0, 0.121, 0], ["Ta", "2a", 0, 0.6199, 0.0133], ["Co", "2a", 0, 0.3911, 0.2719], ["Co", "2a", 0, 0.8445, 0.2309], ["Sb", "2a", 0, 0.1381, 0.4995], ["Sb", "2a", 0, 0.6217, 0.5173]], "relaxed_in": "r²SCAN", "before_relaxation": {"source": "a calculated one from the Open Quantum Materials Database", "space_group": "Pmn2_1", "cell": {"a": 4.311, "b": 8.718, "c": 6.141}, "sites": [["Y", "2a", 0, 0.1211, 0], ["Ta", "2a", 0, 0.6198, 0.0112], ["Co", "2a", 0, 0.3902, 0.2704], ["Co", "2a", 0, 0.846, 0.2322], ["Sb", "2a", 0, 0.1366, 0.4989], ["Sb", "2a", 0, 0.6221, 0.5165]]}}, "values": {"formation_energy_eV_per_atom": -0.539, "energy_above_hull_meV_per_atom": 86, "cohesive_energy_eV_per_atom": 4.98, "band_gap_eV": 1.05, "gap_is_direct": false, "least_direct_gap_eV": 1.11, "density_g_per_cm3": 9.2, "volume_Å3_per_atom": 19.0, "magnetic_order": "none", "formation_energy_with_spin_orbit_eV_per_atom": -0.536, "band_gap_with_spin_orbit_eV": 1.02, "least_direct_gap_with_spin_orbit_eV": 1.11, "dimensions_of_bonding": 3, "is_polar": true, "nearest_neighbours_Å": {"Ta–Co": 2.36, "Co–Sb": 2.5, "Y–Co": 2.72}, "neighbours": {"Y": "4 Co (2 at 2.72, 1 at 2.79 and 1 at 2.88 Å) and 6 Sb (2 at 3.06, 2 at 3.10 and 2 at 3.11 Å)", "Ta": "4 Co (1 at 2.36, 1 at 2.54 and 2 at 2.60 Å) and 6 Sb at 3.00 to 3.08 Å", "Co1": "4 Sb (1 at 2.50, 1 at 2.60 and 2 at 2.65 Å), 3 Ta (1 at 2.54 and 2 at 2.60 Å) and 1 Y at 2.88 Å", "Co2": "1 Ta at 2.36 Å, 4 Sb (2 at 2.57, 1 at 2.61 and 1 at 3.04 Å) and 3 Y (2 at 2.72 and 1 at 2.79 Å)", "Sb1": "4 Co (2 at 2.57, 1 at 2.60 and 1 at 3.04 Å), 2 Ta at 3.01 Å and 4 Y (2 at 3.06 and 2 at 3.11 Å)", "Sb2": "4 Co (1 at 2.50, 1 at 2.61 and 2 at 2.65 Å), 4 Ta (2 at 3.00, 1 at 3.03 and 1 at 3.08 Å) and 2 Y at 3.10 Å"}, "shortest_distances_of_other_pairs_Å": {"Co–Co": 3.95}, "lowest_mixture_of_other_formulas": [{"formula": "Ta4Co5Sb5", "space_group": "I-4", "share_of_atoms": 0.467, "formation_energy_eV_per_atom": -0.311, "structure_is_from": "OQMD"}, {"formula": "YSb", "space_group": "Fm-3m", "share_of_atoms": 0.333, "formation_energy_eV_per_atom": -1.399, "structure_is_from": "the Materials Project"}, {"formula": "Co", "share_of_atoms": 0.133}, {"formula": "TaCo", "space_group": "Pm-3m", "share_of_atoms": 0.067, "formation_energy_eV_per_atom": -0.207, "structure_is_from": "the Materials Project"}], "energy_above_that_mixture_meV_per_atom": 86}, "notes_on_the_results": {"notes": ["The formation energy is relative to hcp Y (ferromagnetic in r²SCAN, unlike the real metal; the moments lower that metal by about 40 meV per Y atom), bcc Ta, ferromagnetic fcc Co (lower in r²SCAN than its usual form) and rhombohedral Sb.", "No moments survive from a start with parallel spins.", "The band gap is indirect, from the zone-boundary point k = (0, 0, 0.5) to the zone-boundary point k = (0.5, 0, 0). The least direct gap lies at a point near k = (0, 0, 0.45). Here k is in the reciprocal axes of the conventional cell.", "Without spin–orbit coupling, a narrow gap in r²SCAN of a compound of Sb, Te, Hg or Tl can be too wide as well as too narrow."]}, "run_times": {"relaxation_and_ground_state": ["The learned potential PET-OMat, first guess at the structure, which DFT may not use (12 atoms): 8 s on 4 vCPUs (AMD EPYC).", "r²SCAN single point, 3 runs (12 atoms): from 10 s (36 k-points) to 37 s (180 k-points) on 4 vCPUs (AMD EPYC), summing to 84 s.", "r²SCAN relaxation (12 atoms, 54 k-points, 5 steps): 18 s on 4 vCPUs (AMD EPYC).", "r²SCAN single point with band energies (12 atoms, 54 k-points, bands at 84 k-points): 13 s on 16 vCPUs (AMD EPYC).", "r²SCAN single point with band energies, 5 runs (12 atoms, 54 k-points): from 16 s (bands at 7 k-points) to 28 s (bands at 42 k-points) on 4 vCPUs (AMD EPYC), summing to 1.8 min.", "r²SCAN+SOC single point with band energies (12 atoms, 36 k-points, bands at 14 k-points): 17 s on 16 vCPUs (AMD EPYC).", "Together these used 22 vCPU-minutes."]}}